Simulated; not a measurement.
{"formula": "CuAlI2Cl2", "space_group": "C2", "property": "spin–orbit splittings at the band edges", "method": {"name": "r²SCAN with spin–orbit coupling", "program": "dft", "known_error": "In our tests on 11 semiconductors with no atom heavier than tellurium, r²SCAN's split-off energies were typically 5% under the measured ones (in Carrier and Wei, arXiv:cond-mat/0403409), while its gaps are usually too narrow, and its spin splittings have had only one test against measurement (Sakano et al., arXiv:1205.3005)."}, "notes": ["The bands, and so the gap, were made self-consistent with spin–orbit coupling, with no atom moved.", "Coordinates of k are in the reciprocal axes of the conventional cell.", "The remaining notes are on the crystal's structure and ground state.", "r²SCAN binds monovalent Cu in halides too weakly against divalent Cu and the metal, by 0.3 to 0.5 eV for each Cu atom in our tests against measurement. So it makes the real CuCl, CuBr and CuI unstable, and halides with less Cu too stable.", "r²SCAN+rVV10 puts Cu's and Ag's filled d levels too high, so such a compound's gap is typically 1 to 2 eV too narrow, and can close."], "values": {"r²SCAN_gap_without_the_coupling_eV": 3.16, "r²SCAN_gap_with_the_coupling_eV": 3.12, "valence_top_at": "near k = (0.99, 0.01, −0.51)", "conduction_bottom_at": "Γ", "valence_spin_splitting_meV": 4, "valence_spin_splitting_coefficient_α_eV_Å": 0.1, "conduction_spin_splitting_meV": 0, "conduction_spin_splitting_coefficient_α_eV_Å": 0.09}, "structure": {"cell": {"a": 8.417, "b": 10.485, "c": 5.747, "beta": 133.58}, "sites": [["Cu", "2a", 0, 0, 0], ["Al", "2b", 0, 0.2363, 0.5], ["I", "4c", 0.2449, 0.3712, 1.0067], ["Cl", "4c", 0.2028, 0.123, 0.4744]], "relaxed_in": "r²SCAN+rVV10", "starting_structure": "a calculated one from the Open Quantum Materials Database"}, "ground_state": {"method": "r²SCAN+rVV10", "program": "dft", "energy_above_hull_meV_per_atom": 69, "magnetic_order": "none"}, "notes_on_the_results": {"notes": ["Without the coupling, neither edge is a threefold level that lies clear of the other bands, so no split-off energy is given.", "Spins at the valence edge: the band's two branches lie 4.2 meV apart. The edge lies 0.025 Å⁻¹ from the zone-boundary point k = (1, 0, −0.5), where time reversal makes them meet, and 1.2 meV higher than the band there. Near that point they part by 2αk, with a linear coefficient α of 0.10 eV Å roughly along [1 0 1] and next to nothing across it. The spins keep mostly to one axis, roughly along [1 0 2]. Their component along it makes up 99% of their squared length, with each direction of k weighted by its splitting squared. Rashba's pattern makes up 18% of the spins' squared length, with the same weights.", "Spins at the conduction edge: the band's two branches lie within 1 meV of each other. Near Γ they part by 2αk, with a linear coefficient α of 0.09 eV Å roughly along [0 0 1], 0.07 roughly along [3 0 2], and next to nothing at right angles to both. The spins circle round the point at right angles to k, in Rashba's pattern. Their component along any one axis makes up at most 59% of their squared length, with each direction of k weighted by its splitting squared. Rashba's pattern makes up 95% of the spins' squared length, with the same weights."]}, "run_times": {"this_property": ["r²SCAN single point, 2 runs (6 atoms): 12 s (60 k-points) and 27 s (224 k-points) on 4 vCPUs (Intel Xeon).", "r²SCAN single point with band energies, 2 runs (6 atoms, 60 k-points): 14 s (bands at 15 k-points) and 26 s (bands at 105 k-points) on 4 vCPUs (Intel Xeon).", "r²SCAN+SOC single point with band energies (6 atoms, 60 k-points, with a search for the band edges over many further k-points): 28 s on 16 vCPUs (Intel Xeon).", "Together these used 13 vCPU-minutes."]}}